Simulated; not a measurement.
{"formula": "La2ScMg", "space_group": "Imm2", "property": "a calculation that gave no result", "of": {"calculation": "the spins' linear response", "settings": {"transition": "Néel", "functional": "r2SCAN"}}, "method": {"name": "the spins' linear response, for the crystal as relaxed in r²SCAN", "program": "dft"}, "caution": "The crystal's structure or ground state is in some doubt; see the notes after the results.", "structure": {"cell": {"a": 3.834, "b": 5.667, "c": 11.354}, "sites": [["La", "2a", 0, 0, 0], ["La", "2b", 0, 0.5, 0.2274], ["Sc", "2a", 0, 0, 0.4616], ["Mg", "2b", 0, 0.5, 0.7505]], "relaxed_in": "r²SCAN", "starting_structure": "a calculated one from the Alexandria database"}, "ground_state": {"method": "r²SCAN", "program": "dft", "energy_above_hull_meV_per_atom": 65, "magnetic_order": "antiferromagnetic", "kind_of_order_is_decided_in_this_method": false}, "notes_on_the_results": {"notes": ["The calculation in r²SCAN gave no ordering temperature. The response couldn't be completed, as happens where a moment dies on the finer mesh or the state is unstable, so there are no values.", "The remaining notes are on the crystal's structure and ground state.", "The magnetic order is undecided, since the lowest states are too close to rank with confidence. Only some starts reach its moments, and DFT often gives such a metal moments that the real one lacks, so this one's may not be real."]}, "run_times": {"this_calculation": ["r²SCAN single point (8 atoms, 72 k-points, spin-polarised, light settings): 33 s on 4 vCPUs (Intel Xeon).", "r²SCAN single point with exchange couplings, stopped by an error (8 atoms, 405 k-points, spin-polarised): 3.6 min on 16 vCPUs (Intel Xeon).", "Together these used 60 vCPU-minutes."]}}